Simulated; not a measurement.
{"formula": "Hf8RhCu3", "space_group": "P4/mmm", "property": "plasma frequency and Fermi velocity", "method": {"name": "r²SCAN", "program": "The DFT code and BoltzTraP2 26.3.1", "known_error": "In our tests on 28 metals, its plasma frequencies missed the measured ones by 13% in the median and were mostly too high, most of all in the magnets Fe and FeSn, at 1.7 and 2.6 times the measured."}, "notes": ["BoltzTraP2 interpolated the bands from 1554 irreducible k-points. The sums over the Fermi surface are at 300 K, without spin–orbit coupling. The plasma frequency is Drude's, unscreened. All electrons are taken to have one mean free path λ, which isn't calculated. Correlations that make electrons heavier are left out."], "structure": {"cell": {"a": 3.187, "c": 21.961}, "sites": [["Hf", "2g", 0, 0, 0.1702], ["Hf", "2g", 0, 0, 0.3273], ["Hf", "2h", 0.5, 0.5, 0.0764], ["Hf", "2h", 0.5, 0.5, 0.4216], ["Rh", "1a", 0, 0, 0], ["Cu", "1b", 0, 0, 0.5], ["Cu", "2h", 0.5, 0.5, 0.2488]], "relaxed_in": "r²SCAN", "starting_structure": "a calculated one, made by putting other elements into a structure from the Materials Project or the Crystallography Open Database and relaxing it with the learned potential PET-OMat"}, "values": {"plasma_frequency_eV": 3.31, "rms_fermi_velocity_1e5_m_per_s": 4.21, "resistivity_times_mean_free_path_1e-16_ohm_m2": 19.8, "lowest_plasma_frequency_eV": 1.8, "highest_plasma_frequency_eV": 3.85, "resistivity_times_mean_free_path_along_best_axis_1e-16_ohm_m2": 14.6, "resistivity_times_mean_free_path_along_worst_axis_1e-16_ohm_m2": 71.2}, "ground_state": {"method": "r²SCAN", "program": "dft", "energy_above_hull_meV_per_atom": 3, "magnetic_order": "none"}, "notes_on_the_results": {"notes": ["The plasma frequency is 3.85 eV in the ab plane and 1.80 along c, with a root mean square of 3.31. On their own k-mesh, these sums have 0.44 states per eV and atom at the Fermi level.", "The resistivity times λ is 14.6 × 10⁻¹⁶ Ω m² in the ab plane and 71.2 along c, with a harmonic mean of 19.8."]}, "run_times": {"this_property": ["r²SCAN single point with band energies (12 atoms, 196 k-points, bands at 57 k-points): 47 s on 4 vCPUs (Intel Xeon).", "r²SCAN single point with band energies, 9 runs (12 atoms, 196 k-points): from 15 s (bands at 108 k-points) to 1.7 min (bands at 638 k-points) on 16 vCPUs, summing to 6.8 min.", "BoltzTraP2, band interpolation and Boltzmann transport, 5 runs (12 atoms, 11 bands): from 3 s (57 irreducible k-points) to 22 s (1,554 irreducible k-points) on 4 vCPUs (AMD EPYC), summing to 40 s.", "Together these used 1.9 vCPU-hours."]}}